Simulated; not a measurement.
{"formula": "C14H13N5OZn", "space_group": "P-1", "property": "vacancy", "of": {"defect": "C vacancy", "site": ["C", "2i", 0.3462, 0.3489, 0.502], "charge": 0}, "method": {"name": "r²SCAN+rVV10 supercell, relaxed in a fixed cell", "program": "dft", "known_error": "In 25 pure metals the vacancy's energy was 0.3 eV from the measured one on average and up to 1.1 eV off, and five vacancies other than O's in compounds with a gap were 0.2 to 1.1 eV too low; no alloy or metallic compound was checked, and of magnetic compounds only two oxides, whose O vacancies were 0.3 and 0.9 eV too high."}, "notes": ["It is in a supercell of 136 atoms that repeats every 11.1 Å.", "Only the neutral defect was calculated, though in a crystal with a gap a charged one may cost less.", "An element's sites are numbered in the order in which the structure lists them.", "The remaining notes are on the crystal's structure and ground state.", "r²SCAN makes azides too stable beside N₂. So an azide can seem stable though the real one would release energy by giving off N₂.", "The gap in r²SCAN+rVV10 is typically 20 to 30% too narrow, by our tests."], "caution": "Some of these results are doubtful; see the notes after them.", "values": {"formation_energy_with_its_atom_put_in_its_element_eV": 0.43, "element_as": "graphite (space group P6_3/mmc)", "change_of_net_moment_muB": 0.0}, "structure": {"cell": {"a": 6.044, "b": 10.413, "c": 11.253, "alpha": 67.3, "beta": 87.41, "gamma": 79.67}, "sites": [["Zn", "2i", 0.2431, 0.0493, 0.0248], ["C", "2i", 0.0164, 0.9541, 0.7317], ["C", "2i", 0.0538, 0.3045, 0.2496], ["C", "2i", 0.0652, 0.773, 0.6476], ["C", "2i", 0.1022, 0.9043, 0.6385], ["C", "2i", 0.1331, 0.2477, 0.1589], ["C", "2i", 0.2738, 0.3252, 0.049], ["C", "2i", 0.3038, 0.3358, 0.8368], ["C", "2i", 0.307, 0.3853, 0.6077], ["C", "2i", 0.3401, 0.2843, 0.7344], ["C", "2i", 0.3462, 0.3489, 0.502], ["C", "2i", 0.4171, 0.1389, 0.7567], ["C", "2i", 0.4281, 0.2072, 0.5234], ["C", "2i", 0.4662, 0.1054, 0.6471], ["C", "2i", 0.4946, 0.679, 0.8977], ["O", "2i", 0.4421, 0.0379, 0.8726], ["N", "2i", 0.0946, 0.8701, 0.0876], ["N", "2i", 0.0986, 0.1207, 0.1692], ["N", "2i", 0.1592, 0.7454, 0.1348], ["N", "2i", 0.2109, 0.6239, 0.1796], ["N", "2i", 0.3012, 0.2578, 0.9569], ["H", "2i", 0.0388, 0.056, 0.7293], ["H", "2i", 0.0884, 0.407, 0.2389], ["H", "2i", 0.1278, 0.7325, 0.5746], ["H", "2i", 0.1941, 0.9682, 0.56], ["H", "2i", 0.1894, 0.4361, 0.0034], ["H", "2i", 0.2489, 0.4951, 0.5938], ["H", "2i", 0.2793, 0.4511, 0.8064], ["H", "2i", 0.3171, 0.4289, 0.4053], ["H", "2i", 0.3934, 0.6215, 0.9763], ["H", "2i", 0.4094, 0.7886, 0.8537], ["H", "2i", 0.4611, 0.1766, 0.4415], ["H", "2i", 0.4712, 1.0046, 0.3367], ["H", "2i", 0.4869, 0.3692, 0.1737]], "relaxed_in": "r²SCAN+rVV10", "starting_structure": "a measured one from the Crystallography Open Database"}, "ground_state": {"method": "r²SCAN+rVV10", "program": "dft", "energy_above_hull_meV_per_atom": 234, "magnetic_order": "none"}, "notes_on_the_results": {"notes": ["Of the sites that DFT relaxed, the cheapest is C10. With no atom moved, it would take 9.35 eV in a run without spin, and perhaps far less with spin.", "Relaxing moves the nearest atom, H, by 0.31 Å outwards. That counts only the distance from the site, and the whole move is up to 1.82 Å. The distances that shorten by 0.4 Å or more, to under 3.6 Å, are 1 C–H from 2.14 to 1.10 Å, 1 C–C from 2.38 to 1.49 Å, 2 C–C from 2.78 to 2.34 Å, 2 C–H from 3.40 to 2.16 Å, 1 C–H from 3.37 to 2.28 Å, 1 H–H from 2.47 to 1.75 Å and 19 more, which may include new bonds. Further out, 2 H move by 1.0 to 1.3 Å.", "The crystal's gap in r²SCAN+rVV10 is 2.60 eV, and the vacancy leaves no level deep in it, and no free electrons or holes. Its filled levels lie up to about 0.2 eV above the valence band, so any electrons that it frees lie there or lower.", "A learned potential (PET-OMat) gave DFT its first guesses. It also pushed the atoms around this vacancy to look for other minima, and the lowest that it reached in that way led DFT to the form that counts. Such a search can miss a still lower one. From the undistorted crystal, DFT reached the same energy. Also relaxed: C8, at the same energy (its largest move is H's 1.82 Å and its shortest new contact is C–H at 1.10 Å); C6 from the undistorted crystal, 0.05 eV higher (its largest move is H's 2.13 Å and its shortest new contact is C–H at 1.08 Å); C2, whose vacancy moves to a neighbouring C3 site, 0.18 eV higher; C6 from its first guess, 0.41 eV higher; C9, 0.76 eV higher; C10 from its first guess, 1.59 eV higher. C13 doesn't count, since on relaxing a neighbour moves into the vacancy. Further sites were relaxed only with that potential, which puts C11, C1, C4 and C12 higher, though it can misrank them, but can't rule out C5, C14 and C7.", "The crystal lies above a mixture that has elemental C, so C's chemical potential in it may be above the element's, which would raise the energy by as much.", "The remaining notes are on the crystal's structure and ground state.", "Its volume ends 5% smaller than in the measured structure from which it began. The calculation leaves out thermal and zero-point expansion."]}, "run_times": {"this_property": ["The learned potential PET-OMat, relaxations of a supercell with a vacancy (135 atoms, 14 defect positions): 20 min on 16 vCPUs (AMD EPYC).", "r²SCAN+rVV10 relaxation in a fixed cell, 15 runs (8 k-points): from 47 s (135 atoms, 9 steps) to 2.6 min (135 atoms, 19 steps) on 16 vCPUs, summing to 21 min.", "r²SCAN+rVV10 single point, 39 runs: from 15 s (68 atoms, 36 k-points) to 77 s (135 atoms, 8 k-points, spin-polarised) on 16 vCPUs, summing to 25 min.", "Together these used 18 vCPU-hours.", "Its runs, timed or not, include those on the perfect crystal, but not any shared ones behind its element's energy."]}}